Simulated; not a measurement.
{"formula": "Ba6ZrS8", "space_group": "Fm-3m", "property": "surface energy and band edges", "of": {"face": "(3 1 1)", "terminations": ["S, with 2 Ba (out of Ba3Zr) at 0.94 Å and S at 1.89 Å beneath it as cut", "2 S, with BaZr (out of Ba3Zr) at 0.79 Å, 2 S at 1.59 Å and S at 2.19 Å beneath it as cut"]}, "method": {"name": "r²SCAN+rVV10 on a slab", "program": "dft"}, "notes": ["The cut isn't flat, but goes round some atoms.", "The cut breaks 11.5 Ba–S (3.13 to 3.17 Å) and 0.8 Zr–S (2.63 Å) bonds per nm², for the two new faces together.", "The slab's two sides differ, so its energy and stress are their means, and any pair of numbers is in the order of the terminations.", "The slab is bare and stoichiometric. A learned potential (PET-OMat) chose its cut.", "The remaining notes are on the crystal's structure and ground state.", "The gap in r²SCAN+rVV10 is typically 20 to 30% too narrow, by our tests."], "caution": "Some of these results are doubtful; see the notes after them.", "structure": {"cell": {"a": 12.519}, "sites": [["Ba", "24d", 0, 0.25, 0.25], ["Zr", "4a", 0, 0, 0], ["S", "8c", 0.25, 0.25, 0.25], ["S", "24e", 0.2103, 0, 0]], "relaxed_in": "r²SCAN+rVV10", "starting_structure": "a calculated one, made by putting other elements into a structure from the Materials Project or the Crystallography Open Database and relaxing it with the learned potential PET-OMat", "slab": {"atoms": 75, "thickness_A": 18.9, "surface_cell": {"a": 8.85, "b": 15.33, "gamma": 106.8}}}, "values": {"mean_surface_energy_J_per_m2": null, "ionisation_energy_eV": null, "electron_affinity_eV": null}, "ground_state": {"method": "r²SCAN+rVV10", "program": "dft", "energy_above_hull_meV_per_atom": 46, "magnetic_order": "none"}, "notes_on_the_results": {"notes": ["As cut, the slab has an electric field inside, from a polar cut or from charge that passes between its sides, and it wasn't relaxed. Another termination of this face needn't have one. Such a field tilts a slab's levels, and makes its energy depend on its thickness. So its figures are unreliable, and none is given as a value."], "on_the_method": {"known_error": "None applies, since it gives no value."}}, "run_times": {"this_property": ["The learned potential PET-OMat, first guess at the structure, which DFT may not use (15 atoms): 9 s on 4 vCPUs (Intel Xeon).", "The learned potential PET-OMat, screening and relaxations of candidate slabs, 3 runs (at most 128 atoms): from 65 s (1 face) to 2.4 min (7 faces) on 16 vCPUs, summing to 5.2 min.", "r²SCAN+rVV10 single point, 15 runs: from 21 s (45 atoms, 9 k-points, cell with vacuum) to 7.5 min (75 atoms, 28 k-points, cell with vacuum) on 16 vCPUs, summing to 29 min.", "r²SCAN+rVV10 single point (30 atoms, 4 k-points, cell with vacuum): 64 s on 4 vCPUs (Intel Xeon).", "r²SCAN+rVV10 single point, 4 runs: from 22 s (15 atoms, 36 k-points) to 51 s (30 atoms, 9 k-points, cell with vacuum) on 4 vCPUs (Intel Xeon), summing to 2.1 min.", "r²SCAN+rVV10 relaxation in a fixed cell (30 atoms, 4 k-points, cell with vacuum, 5 steps): 46 s on 4 vCPUs (Intel Xeon 6975P-C).", "r²SCAN+rVV10 relaxation in a fixed cell, 5 runs (4 k-points, cell with vacuum): from 29 s (45 atoms, 6 steps) to 3.0 min (90 atoms, 6 steps) on 16 vCPUs, summing to 7.8 min.", "r²SCAN+rVV10 single point with band energies, 3 runs (bands at 10 k-points, cell with vacuum): from 35 s (45 atoms, 9 k-points) to 4.4 min (90 atoms, 4 k-points) on 16 vCPUs (Intel Xeon), summing to 8.0 min.", "r²SCAN+rVV10 single point with band energies, 2 runs (15 atoms, bands at 1 k-point): 10 s (3×3×3 k-mesh) and 11 s (16 k-points) on 4 vCPUs (Intel Xeon).", "HSE06 single point with band energies (15 atoms, 3×3×3 k-mesh, bands at 1 k-point): 16 s on 16 vCPUs (AMD EPYC 9R45).", "HSE06 single point, 3 runs (cell with vacuum): from 22 s (30 atoms, 4 k-points) to 98 s (60 atoms, 1 k-point) on 16 vCPUs, summing to 3.2 min.", "Together these used 15 vCPU-hours.", "These runs were for 5 cuts of its faces together."]}}